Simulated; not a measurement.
{"title": "Solution and diffusion of O in amorphous MoN", "host": "amorphous MoN", "guest": "O", "method": "Plane-wave PAW DFT in VASP 6.6.1, as means over periodic cells of 100 to 120 atoms that learned potentials quenched. The learned potential PET-MAD-S 1.6 mapped the guest's sites and hops. r²SCAN chose among them, and relaxed the lowest site and the highest saddle. PBEsol and RPBE are single points on those structures, scaled to their own volumes of the host, and may themselves prefer others. The searches, relaxations and vibrations used 400 eV, the k-point (¼, ¼, ¼), Gaussian smearing of 0.15 eV and, for most elements, cheaper PAW files. The final single points used 500 eV, a shifted 2×2×2 mesh and smearing of 0.1 eV, extrapolated to none, with the files N_GW_new, O_GW_new, Mo_sv. Atoms were moved without spin. r²SCAN's final run was repeated from starting moments for the glass alone, and for another structure if that or a rough test of its own gained over 0.01 eV. The lower counts, and the other methods have no spin. r²SCAN favours moments, so a few μB in a cell needn't mean that the real glass is magnetic. The potential's own forces on the glass alone were subtracted from it, and we added weak springs against the glass's rearrangements, which it puts too low. Sites and tops were ranked by DFT's single points, less the potential's estimate of their further relaxation, and it also chose the steps of DFT's relaxations. The highest saddle was converged on DFT's forces, has a negative curvature along its mode, and was relaxed to both sides. The energies of the other sites and tops are r²SCAN's single points at structures that the potential relaxed, and so are too high, and can lie over the converged saddle. The chain's neighbours and jumps are all the potential's, and its sample of places is spread evenly over the potential's ranking.", "lab_check": "This sort of case hasn't been checked against measurements. For H in metallic glasses, the same calculation mostly gave barriers that were too high, by 30 to 80%, and too low a D.", "known_errors": "Six cells with H, O or F were repeated in r²SCAN in four ways: on a 3×3×3 mesh, at 600 eV with more exact PAW files, relaxed on the final settings, and in a second program (our DFT code). The activation energy of diffusion moved by at most 0.08 eV or 6%, and the solution energy by at most 0.03 eV or 14% for H, and 0.11 eV or 3% for O and F. The search can err by more. A harder map, from another seed, changed neither energy in three cells with H. In six with O or F it left the solution energy alone, and changed the activation energy by −7 to +3%, or once by −13% through a fall of the glass's own. In three with Cl it moved the solution energy by −0.9 to +0.2 eV (up to 70%), and the activation energy by −8 to +39%. Relaxing four more sites in DFT gave a lower total energy in 2 of 12 cells with O or F, by 8 and 24% of the activation energy, perhaps through falls of the glass's own. No other guest had these tests. They came before a further search, with the guest in each host atom's place, which a cell names if it had it. Between the cells of one glass, the activation energy of diffusion has a standard deviation of about 15%. The solution energy's is 0.06 eV for H in alloys and 0.2 eV in nitrides and carbides (of a typical 0.4 eV), 0.2 to 0.3 eV for N, O and F (about 10%), 0.3 to 0.4 eV for B, C and Cl (35 to 50%), and 0.2, 0.45 and 0.7 eV for He, S and Ar (about 20%). Br's is 0.7 eV, as large as its typical value. A smaller difference between two hosts may be chance.", "the_host": {"cells": "3 periodic cells with no surface, chosen from four or five for a low energy and no strong Bragg peak, though so small a cell can be partly ordered or demixed. Learned potentials quenched them from the melt (NEP89, under 1 GPa, at about 400 K/ps; PET-MAD-S 1.6 at about 200 K/ps), with springs to keep hot anions from pairing. The learned PET-MAD-S 1.6 annealed each briefly and kept whichever of 430 or more local disturbances, swaps of unlike atoms among them, lowered it, and r²SCAN relaxed it to about zero stress, in our DFT code, which also gave its density and modulus. Such a glass can still settle further, and a deposited film can be more porous, less pure or crystalline.", "atoms_in_a_cell": {"Mo": 56, "N": 56}, "density_g_cm3": 7.95, "rough_bulk_modulus_GPa": 240.0}, "definitions": "The guest is one added, neutral atom in a cell of fixed size. No atom is taken out, so a slow reaction with the film could end lower. Its solution energy is that of the lowest site found, over the glass and one atom's share of triplet O₂ gas, in the same method. The activation energy of permeation is that of the highest saddle on the lowest chain of hops found that repeats without end, in whichever direction is easiest, from the same zero, and can be negative. That of diffusion is the difference of the two. Both are for a dilute guest that has found the lowest site, with no pores, surfaces or other guests, and none of the three includes vibrations. A chain restores the glass once in each period, so any easier way that leaves it changed, as by trading places with its atoms, is missed. Sites at which the potential shows that the glass has had a fall of its own aren't used. Where DFT still finds that the glass's moves at the site or the saddle lower it without the guest, that energy counts from the lower glass. The guest's own damage can hide such a fall, and none is taken out of the total energies of the chain and the other places. Vibrations are the guest's own, harmonic, with the host held, and at the saddle the two highest count. All three can be real there, since the unstable mode also moves the host. A zero-point term is to be added to its energy. D can be off by several orders of magnitude, and by most when cold. It's the chain's mean squared jump times the quantum harmonic rate from the lowest site over the highest saddle, with no tunnelling, no other sites filled and no other saddles. Its mean over the cells is geometric. A partial volume comes from the rise in pressure and the host's rough bulk modulus, and so does the estimated change at a relaxed volume, which isn't included in any value. Neighbours are at most 15% farther than the nearest atom, or 28% once each distance is divided by the sum of the two covalent radii. atoms_near gives the x, y and z from the guest, in Å, of the atoms within 3.4 Å. Charges are Bader's.", "means_over_the_cells": {"solution_energy_eV": {"r²SCAN": -3.12, "PBEsol": -3.1, "RPBE": -2.39}, "activation_energy_of_permeation_eV": {"r²SCAN": -0.56, "PBEsol": -0.67, "RPBE": -0.16}, "activation_energy_of_diffusion_eV": {"r²SCAN": 2.6, "PBEsol": 2.46, "RPBE": 2.23}, "zero-point_terms_eV": {"r²SCAN": {"solution_energy": 0.03, "activation_energy_of_permeation": 0.02, "activation_energy_of_diffusion": -0.02}}, "log10_of_D_in_m²_per_s": {"25 °C": {"r²SCAN": -50.5, "PBEsol": -48.2, "RPBE": -44.2, "spread": 6.3}, "100 °C": {"r²SCAN": -41.7, "PBEsol": -39.8, "RPBE": -36.7, "spread": 5.0}, "400 °C": {"r²SCAN": -26.0, "PBEsol": -25.0, "RPBE": -23.2, "spread": 2.8}}, "log10_of_the_ideal_gas's_pressure_in_bar_that_half_fills_the_lowest_site": {"25 °C": {"r²SCAN": -95.7, "PBEsol": -94.9, "RPBE": -71.1, "spread": 24.6}, "100 °C": {"r²SCAN": -74.5, "PBEsol": -73.9, "RPBE": -54.9, "spread": 19.7}, "400 °C": {"r²SCAN": -37.2, "PBEsol": -36.8, "RPBE": -26.3, "spread": 10.9}}}, "methods_agree_on_the_sign_of": {"solution_energy": true, "activation_energy_of_permeation": true}, "methods'_spread_as_a_%_of_the_activation_energy_of_diffusion": 14, "by_cell": {"cell 1": {"search": "On the potential, 220 starts, 100 shakes of the lower sites and 538 rough paths gave sites at 126 places over 1 Å apart, and 44 saddles. No saddles were found to join 34 of the paths that were refined, which count by their highest points. In its further search for the lowest site, 1502 starts had the guest in a host atom's place, and that atom in a hole beside it.", "solution_energy_eV": {"r²SCAN": -3.16, "PBEsol": -3.14, "RPBE": -2.39}, "activation_energy_of_permeation_eV": {"r²SCAN": -0.56, "PBEsol": -0.67, "RPBE": -0.16}, "activation_energy_of_diffusion_eV": {"r²SCAN": 2.6, "PBEsol": 2.46, "RPBE": 2.23}, "r²SCAN": {"lowest_site": {"neighbours_Å": "Mo 2.11, Mo 2.12, Mo 2.12, Mo 2.15", "charge_e": -1.19, "cell's_moment_μB": {"with_the_guest": 0.0, "glass_alone": 0.0}, "wavenumbers_per_cm": "393, 458, 515", "partial_volume_Å³": 1.6, "estimated_change_at_a_relaxed_volume_eV": 0.0, "host's_largest_move_Å": "N 3.52", "without_the_guest": "the glass relaxes to another state, at -0.04 eV on the searches' settings", "atoms_near": "Mo -1.22 -1.69 0.30; Mo 1.51 -0.97 -1.13; Mo 0.10 1.96 0.82; Mo 1.06 -1.02 1.57; N 1.57 0.93 1.94; N 0.72 0.25 -2.65; N -0.02 -2.52 -1.16; N -2.15 0.79 -1.67; N -2.59 -0.53 1.20; Mo -0.53 1.91 -2.31; N 3.00 0.40 -0.65; N -0.40 -2.47 1.95; N -1.08 2.93 -0.61; N 2.17 -2.39 0.36; Mo -1.43 -0.88 2.87"}, "highest_saddle": {"neighbours_Å": "Mo 1.99, Mo 2.11, Mo 2.12, Mo 2.17", "charge_e": -1.17, "cell's_moment_μB": {"with_the_guest": 1.05, "glass_alone": 0.0}, "wavenumbers_per_cm": "345, 430, 634", "partial_volume_Å³": 8.6, "estimated_change_at_a_relaxed_volume_eV": -0.02, "host's_largest_move_Å": "N 1.58", "without_the_guest": "the glass relaxes to another state, at +0.69 eV on the searches' settings", "atoms_near": "Mo 0.77 -0.70 1.70; Mo -0.29 -1.71 -1.21; Mo -1.28 0.79 -1.50; Mo -1.99 -0.06 0.84; N -0.67 0.44 2.35; N 0.35 -0.13 -2.50; N 0.07 2.24 -1.22; N 3.03 -0.27 -0.49; Mo 2.31 -0.95 -1.97; N 0.68 -2.61 1.90; Mo -1.32 -2.82 1.19; Mo -0.05 3.38 0.35"}, "total_energies_over_the_lowest_site's_on_the_searches'_settings_eV": {"an_even_sample_of_the_places": [["3 Mo", 1.58], ["3 Mo", 1.36], ["3 Mo", 2.17], ["5 Mo", 3.64], ["3 Mo", 3.71], ["3 Mo, 1 N", 3.74], ["2 Mo, 1 N", 4.19], ["3 Mo", 4.67], ["3 Mo, 1 N", 4.4], ["2 Mo, 1 N", 5.14]], "one_period_of_the_chain": [{"from": "4 Mo", "site_eV": 2.11, "jump_Å": 0.2, "through": "4 Mo", "converged_saddle_eV": 2.73}, {"from": "4 Mo", "site_eV": 3.18, "jump_Å": 1.8, "through": "2 Mo", "converged_saddle_eV": 2.66}, {"from": "3 Mo", "site_eV": 1.91, "jump_Å": 0.3, "through": "3 Mo", "rough_path's_top_eV": 2.07}, {"from": "3 Mo", "site_eV": 1.36, "jump_Å": 3.2, "through": "2 Mo", "rough_path's_top_eV": 3.12}, {"from": "3 Mo, 1 N", "site_eV": 2.14, "jump_Å": 0.0, "through": "3 Mo, 1 N", "top_eV": 2.18}, {"from": "3 Mo, 1 N", "site_eV": 2.22, "jump_Å": 1.5, "through": "1 Mo", "top_eV": 2.8}, {"from": "2 Mo", "site_eV": 2.43, "jump_Å": 0.6, "through": "2 Mo", "top_eV": 2.7}, {"from": "3 Mo", "site_eV": 2.65, "jump_Å": 0.6, "through": "2 Mo", "top_eV": 2.72}, {"from": "2 Mo", "site_eV": 2.72, "jump_Å": 1.1, "through": "1 Mo", "top_eV": 2.72}, {"from": "2 Mo", "site_eV": 2.16, "jump_Å": 0.2, "through": "2 Mo", "rough_path's_top_eV": 2.66}, {"from": "2 Mo", "site_eV": 1.97, "jump_Å": 0.0, "saddle": "none on the potential"}, {"from": "2 Mo", "site_eV": 1.81, "jump_Å": 3.2, "through": "2 Mo", "rough_path's_top_eV": 3.19}, {"from": "3 Mo", "site_eV": 2.27, "jump_Å": 2.2, "through": "4 Mo", "converged_saddle_eV": 2.72}, {"from": "3 Mo", "site_eV": 2.41, "jump_Å": 0.0, "through": "3 Mo", "top_eV": 2.42}, {"from": "3 Mo", "site_eV": 2.6, "jump_Å": 1.5, "through": "3 Mo", "top_eV": 2.89}, {"from": "3 Mo", "site_eV": 2.14, "jump_Å": 3.0, "through": "2 Mo", "rough_path's_top_eV": 2.19}, {"from": "4 Mo", "site_eV": 0.72, "jump_Å": 2.2, "through": "3 Mo", "rough_path's_top_eV": 2.01}]}}}, "cell 2": {"search": "On the potential, 220 starts, 100 shakes of the lower sites and 317 rough paths gave sites at 119 places over 1 Å apart, and 17 saddles. No saddles were found to join 7 of the paths that were refined, which count by their highest points. In its further search for the lowest site, 1537 starts had the guest in a host atom's place, and that atom in a hole beside it.", "solution_energy_eV": {"r²SCAN": -3.3, "PBEsol": -3.45, "RPBE": -2.67}, "no_activation_energy": "DFT converged no saddle at the highest top of the lowest chain. r²SCAN's single point at the potential's structure for that top lies 3.15 eV over the lowest site, in total energy on the searches' settings.", "r²SCAN": {"lowest_site": {"neighbours_Å": "Mo 1.96, Mo 2.01, Mo 2.31", "charge_e": -1.12, "cell's_moment_μB": {"with_the_guest": 0.0, "glass_alone": 0.0}, "wavenumbers_per_cm": "233, 461, 546", "partial_volume_Å³": 3.7, "estimated_change_at_a_relaxed_volume_eV": 0.0, "host's_largest_move_Å": "N 2.99", "without_the_guest": "the glass relaxes to another state, at +0.02 eV on the searches' settings", "atoms_near": "Mo 0.02 1.82 0.73; Mo -0.89 0.51 -1.72; Mo 1.11 -1.82 0.88; N 2.36 -1.02 -0.61; N -2.66 0.26 -0.74; N 0.00 -2.82 -0.41; N -0.50 -1.84 2.13; N -1.24 1.17 2.32; N 1.88 -0.25 2.29; N 0.72 0.95 -2.94; Mo -2.87 0.40 1.32; Mo 3.22 0.23 0.79; Mo -0.62 -2.32 -2.32"}, "total_energies_over_the_lowest_site's_on_the_searches'_settings_eV": {"an_even_sample_of_the_places": [["3 Mo", 1.15], ["5 Mo", 2.01], ["4 Mo", 2.03], ["4 Mo", 2.41], ["4 Mo", 2.92], ["3 Mo", 3.74], ["2 Mo, 1 N", 4.31], ["2 Mo, 1 N", 4.84], ["3 Mo, 1 N", 5.28], ["3 Mo, 1 N", 6.11]]}}}, "cell 3": {"search": "On the potential, 220 starts, 100 shakes of the lower sites and 586 rough paths gave sites at 130 places over 1 Å apart, and 45 saddles. No saddles were found to join 24 of the paths that were refined, which count by their highest points. In its further search for the lowest site, 1547 starts had the guest in a host atom's place, and that atom in a hole beside it.", "solution_energy_eV": {"r²SCAN": -2.91, "PBEsol": -2.72, "RPBE": -2.12}, "no_activation_energy": "DFT converged no saddle at the highest top of the lowest chain. r²SCAN's single point at the potential's structure for that top lies 3.98 eV over the lowest site, in total energy on the searches' settings.", "r²SCAN": {"lowest_site": {"neighbours_Å": "Mo 2.07, Mo 2.07, Mo 2.15, Mo 2.22", "charge_e": -1.14, "cell's_moment_μB": {"with_the_guest": 0.0, "glass_alone": 0.0}, "wavenumbers_per_cm": "389, 489, 513", "partial_volume_Å³": 2.4, "estimated_change_at_a_relaxed_volume_eV": -0.01, "host's_largest_move_Å": "Mo 0.26", "without_the_guest": "the glass relaxes back", "atoms_near": "Mo 0.63 -0.82 -1.79; Mo 1.85 0.02 0.93; Mo -0.21 2.09 0.43; Mo -0.62 -2.09 0.41; N -1.44 -1.54 -1.44; N 1.07 -1.81 1.49; N 2.40 0.04 -1.08; N -1.84 1.81 -0.51; N -0.42 1.10 -2.70; N 1.22 2.48 -1.03; N 1.72 1.93 1.74; Mo -2.19 -1.50 2.12"}, "total_energies_over_the_lowest_site's_on_the_searches'_settings_eV": {"an_even_sample_of_the_places": [["5 Mo", 1.34], ["4 Mo", 2.28], ["3 Mo, 1 N", 2.23], ["4 Mo", 2.82], ["3 Mo, 1 N", 2.55], ["4 Mo, 1 N", 3.84], ["3 Mo, 1 N", 3.89], ["3 Mo, 1 N", 4.18], ["3 Mo, 1 N", 4.55], ["3 Mo, 1 N", 4.99]]}}}}, "doubts": ["Some of these results are doubtful; see the notes after them."], "notes_on_the_results": {"doubts": ["In cell 1, at the lowest site one of the host's N atoms has moved 3.5 Å, to another place. The search can miss lower sites of that sort, and the way to this one wasn't calculated.", "In cell 1, the motion across the highest saddle is chiefly that of the host's atoms, so the guest's own vibrations give a poor prefactor.", "In cell 2, at the lowest site one of the host's N atoms has moved 3.0 Å, to another place. The search can miss lower sites of that sort, and the way to this one wasn't calculated.", "The mean activation energies are over only 1 of the 3 cells."]}, "run_times": ["r²SCAN relaxation of the glass alone, in VASP, 3 runs (112 atoms): 520 to 859 s each on 16 vCPUs (AMD EPYC).", "a map of the guest's sites and hops on the learned potential PET-MAD-S 1.6, 3 runs (113 atoms): 3,352 to 11,841 s each on 32 vCPUs (AMD EPYC, Intel Xeon).", "r²SCAN single points, relaxations and vibrations at the guest's sites, in VASP, 6 runs (113 atoms): 1,005 to 3,320 s each on 32 vCPUs (AMD EPYC, Intel Xeon).", "final r²SCAN single point without spin, in VASP, 10 runs (112 to 113 atoms): 786 to 1,563 s each on 32 vCPUs (AMD EPYC, Intel Xeon).", "final r²SCAN single point with spin, in VASP, 4 runs (112 to 113 atoms): 1,580 to 3,634 s each on 32 vCPUs (AMD EPYC, Intel Xeon).", "r²SCAN single points with and without spin, in VASP, 7 runs (112 to 113 atoms): 425 to 758 s each on 16 vCPUs (AMD EPYC, Intel Xeon).", "final PBEsol single point without spin, in VASP, 10 runs (112 to 113 atoms): 340 to 724 s each on 32 vCPUs (AMD EPYC, Intel Xeon).", "final RPBE single point without spin, in VASP, 10 runs (112 to 113 atoms): 353 to 549 s each on 32 vCPUs (AMD EPYC, Intel Xeon).", "r²SCAN relaxation of the glass with its guest taken out, in VASP, 5 runs (112 atoms): 407 to 1,435 s each on 16 vCPUs (AMD EPYC, Intel Xeon).", "r²SCAN single points, saddles and vibrations along the guest's chains of hops, in VASP, 3 runs (113 atoms): 20,146 to 22,435 s each on 32 vCPUs (Intel Xeon).", "the guest in the host's atoms' places, on the learned potential PET-MAD-S 1.6, 3 runs (113 atoms): 3,880 to 5,184 s each on 32 vCPUs (AMD EPYC, Intel Xeon).", "r²SCAN single points of the guest's gas or crystal, in VASP (2 atoms): 526 s on 16 vCPUs (AMD EPYC).", "PBEsol single points of the guest's gas or crystal, in VASP (2 atoms): 488 s on 16 vCPUs (AMD EPYC).", "RPBE single points of the guest's gas or crystal, in VASP (2 atoms): 416 s on 16 vCPUs (AMD EPYC)."]}